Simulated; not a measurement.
{"property": "capture of carriers at a defect's level", "host": "wurtzite AlN", "formula": "AlN", "space_group": "P6_3mc", "defect": "Be on a site of Al next to a vacancy of Al", "symbol": "Be_Al–v_Al", "level": "(0/-1)", "series": ["Capture at the levels of Be_Al–v_Al in wurtzite AlN", "Capture at the (0/-1) level of Be_Al in wurtzite AlN, alone and with a neighbouring defect", "Capture at the (0/-1) level of v_Al in wurtzite AlN, alone and with a neighbouring defect"], "method": "Every value is calculated by DFT, and not measured, in our plane-wave PAW DFT code. Each is under its method's name: the screened hybrid HSE06; DD-r²SCAN, which is r²SCAN with a share of 1/ε∞ = 0.236 of unscreened exact exchange; the middle-range hybrid HISS; or plain r²SCAN, whose gap is too narrow. The cell has 160 sites, on r²SCAN's lattice, with one mean-value k-point and smooth cutoffs centred on 480 eV (HSE06 and HISS) and 510 eV (DD-r²SCAN and r²SCAN). Each charge's start came from a search of many sites, shapes and spins in r²SCAN and HSE06, on an earlier build. HSE06 relaxed those starts. To find two states that a downhill path joins, one charge's structure is then given the other charge and relaxed. Each method relaxed both states at those spins, and followed each along the line through the minima, with closed shells kept unpolarised. Lower electronic states were searched for at both minima's structures, and not at the other points. The points take a looser SCF tolerance than the default, which moved a test's energy by under 0.2 meV. Where the carrier leaves its orbital on the defect, the difference of the two curves is extended as a straight line. Levels have Kumagai and Oba's correction (Phys. Rev. B 89, 195205), and count from that method's own band edges. The ions beyond the cell are added, as a second vibration that a point charge displaces, to the relaxation energies, Huang–Rhys factors, light, barriers and cross-sections. Cross-sections follow Alkauskas, Yan and Van de Walle (Phys. Rev. B 90, 075202), on each method's anharmonic curves. All take HSE06's electron–phonon coupling with the bands within 26 meV of the edge, uncorrected for the cell's charge, and a point charge's Sommerfeld factor at HSE06's harmonic mean mass. That analysis is by our own code. There is no spin–orbit coupling, dispersion term, vibrational entropy or narrowing of the gap by vibrations.", "lab_check": {"result": "This kind missed most of the marks that were set before it was compared with measurements. Only its levels passed. The figures are HSE06's, mostly for Si, Ge and GaN, and no gate oxide or silicon nitride was checked.", "levels": "Passed in HSE06 and DD-r²SCAN, and missed in the other two. 55 of 57 were found, and missed by 0.13 eV on average (10% of the gap), and by up to 0.67. DD-r²SCAN's missed by 0.13, HISS's by 0.18 and r²SCAN's by 0.28. Differences within a host missed by 0.14 eV, which is 90% of their mean size, though those over 0.2 eV had the right sign in 93% of pairs. The only three in oxides (Ga₂O₃ and ZnO) were all about 0.4 eV too shallow (34 to 71% of their depth). HSE06's gaps of GaN and AlN are 8% too narrow, and the other hybrids' 5 to 16% too wide. Oxides' gaps may be further off.", "relaxation_energies": "Missed. 20 were too large by 0.17 eV on average (53% of the measured mean), as an offset and not a factor, and the other hybrids' were larger still. In GaN about 0.07 eV of that comes from how the measured ones are defined. Changes within a host were good to 28%, and those over 0.1 eV had the right sign in 96% of pairs. Ten phonon energies were 37% too low, largely as they leave out the ions beyond the cell.", "light": "Missed. All 16 energies were too low, by 0.45 eV on average (17%; DD-r²SCAN's missed by 12% and HISS's by 11%) and by up to 1.3 in ZnO, though changes over 0.2 eV within a host all had the right sign. Ten widths in GaN were within 11% on average, but their order was unreliable.", "cross_sections": "Missed badly. 30 of 44 got a value. The 16 that release under three times their relaxation energy were off by a median factor of 10, and by up to 10⁵. The other 14 were off by a median factor of about 6,000, and by up to 10¹⁰ or more, nearly all too low, as were all 7 at attractive centres.", "barriers": "Missed. The cross-sections' own had a value for only 11, which missed by 0.02 eV on average, or as much as their size. Of the 16 classical barriers on the curves, 8 were under 0.1 eV, and the rest were 0.12 to 2.3 eV. So a high barrier or a small cross-section here doesn't show that the real capture is slow."}, "known_error": "A random sample, of 69 levels of 25 defects, was repeated in HSE06 in a cell about twice as large, at one k-point. In gaps over 2 eV the levels moved by 0.3% of the gap on average, the relaxation energies by 1.5% of their mean and the barriers by 5% of theirs. In narrower gaps those were 1.3%, 7% and 27%, the last mostly in a few cases. Cross-sections typically moved under twofold, but at worst by over 10⁵ (in Ge). By the later, fuller set of those repeats, about one in nine distances between the minima, and one in seven Huang–Rhys factors, moved by 10% or more. Searching 26 crossings in all coordinates changed their barriers by about 20% of their mean, and lowered 5 by over 0.1 eV. In a small cell, VASP's HSE06 repeated 172 sums of the two relaxation energies to 0.3% of their mean in the wider gaps, and to 0.5% in the narrower. In one more it ended in another electronic state, and was 55% higher. A barrier that rests on an extended curve is rough. Searching 61 defects again, with three times the random moves, found a lower state at 7 of their 183 stable charges (4%).", "definitions": "Q is the mass-weighted distance along the straight line from the higher charge's minimum (x = 0) to the lower's (x = 1). A charge's relaxation energy is its energy at the other's structure above its own minimum. Its phonon energy is from the cell's curvature along Q about that minimum, and its Huang–Rhys factor counts the phonons in its relaxation. A barrier on the curves is the least classical energy at which the two states meet, with the carrier at its band's edge. Tunnelling or a crossing off the line can make a real activation energy far lower, and a repulsive centre's field adds to it. Marcus's is (released − λ)²/4λ, for the mean relaxation energy λ, where the two are within twofold. A capture is inverted if it releases more than the final charge's relaxation energy. Light's energies are vertical ones, between the level and that band's edge. They're given where they lie in the gap and both charges keep the carrier on the defect, and don't show that it glows. A width is at half height, for a Gaussian. It takes one vibration along the line for all those in the cell, and so is narrower than they would give wherever soft and stiff ones both take part. A cross-section is for direct capture by many phonons alone, into one final structure, and is the coefficient over √(3kT/m), with the density-of-states mass. It leaves out capture through excited or hydrogen-like states, other vibrations, Auger capture and light, so a real one can be far larger. The carrier is taken to be in its band, though many oxides trap holes by themselves. A host's atom between the sites, with an empty site beside it, has sometimes just swung aside by about 1 Å, with its bonds whole. A small v is a vacancy.", "notes_with_values_in_HSE06_unless_they_name_another_method": ["Some of these results are doubtful; see the notes after them."], "band_gap_eV": {"HSE06": 5.59, "DD-r²SCAN": 6.65, "HISS": 6.62, "r²SCAN": 4.91}, "level_above_valence_band_eV": {"HSE06": 1.53, "DD-r²SCAN": 2.13, "HISS": 2.12, "r²SCAN": 0.9}, "distance_between_the_minima_u½Å": {"HSE06": 1.24, "DD-r²SCAN": 1.28, "HISS": 1.3, "r²SCAN": 0.93}, "longest_move_of_an_atom_Å": {"HSE06": 0.15, "DD-r²SCAN": 0.15, "HISS": 0.14, "r²SCAN": 0.1}, "part_of_each_relaxation_energy_from_ions_beyond_the_cell_eV": 0.2, "states": [{"charge": 0, "net_spin_μB": 0, "structure_in_HSE06": "One Be lies on a 4-fold site of Al, with 4 N at 1.76 to 1.83 Å. A 4-fold site of Al is empty, 3.17 Å from the Be.", "relaxation_energy_eV": {"HSE06": 0.7, "DD-r²SCAN": 0.81, "HISS": 0.89, "r²SCAN": 0.46}, "phonon_energy_meV": {"HSE06": 52, "DD-r²SCAN": 56, "HISS": 58, "r²SCAN": 50}, "Huang_Rhys_factor": {"HSE06": 11.0, "DD-r²SCAN": 13.0, "HISS": 14.0, "r²SCAN": 7.0}}, {"charge": -1, "net_spin_μB": 1, "structure_in_HSE06": "One Be lies on a 4-fold site of Al, with 4 N at 1.75 to 1.83 Å. A 4-fold site of Al is empty, 3.17 Å from the Be.", "relaxation_energy_eV": {"r²SCAN": 0.45}, "phonon_energy_meV": {"HSE06": 48, "DD-r²SCAN": 55, "HISS": 58, "r²SCAN": 50}, "Huang_Rhys_factor": {"HSE06": 8.7, "DD-r²SCAN": 10.0, "HISS": 11.0, "r²SCAN": 6.9}}], "electron_capture": {"reaction": "Be_Al–v_Al(0) + e⁻ → Be_Al–v_Al(-1)", "centre": "neutral", "energy_released_eV": {"HSE06": 4.06, "DD-r²SCAN": 4.52, "HISS": 4.5, "r²SCAN": 4.01}, "barrier_rests_on_an_extended_curve_in": "HSE06, DD-r²SCAN, HISS and r²SCAN", "barrier_on_the_curves_eV": {"HSE06": "over 2.5", "DD-r²SCAN": "over 2.5", "HISS": "over 2.5", "r²SCAN": "over 2.5"}, "Marcus's_barrier_eV": {"HSE06": "over 2.5", "DD-r²SCAN": "over 2.5", "HISS": "over 2.5", "r²SCAN": "over 2.5"}, "emitted_light_eV": {"HSE06": 3.52, "DD-r²SCAN": 3.86, "HISS": 3.73, "r²SCAN": 3.56}, "its_width_at_0_K_eV": {"r²SCAN": 0.44}, "absorbed_light_that_frees_the_carrier_eV": {"HSE06": 4.76, "DD-r²SCAN": 5.33, "HISS": 5.38, "r²SCAN": 4.47}, "doubts_on_the_cross_section": "In HSE06 the capture releases over three times its relaxation energy, where one vibration gives far too little, and other routes usually take over. The coupling along the line is very weak, as it is where symmetry forbids it, so other vibrations, or a band just past the edge, may carry the capture. The coupling was taken at a minimum beyond the stretch over which the curves follow one orbital, so it may be another orbital's.", "direct_multiphonon_cross_section_at_300_K_cm²": {"HSE06": "under 1e-24", "DD-r²SCAN": "under 1e-24", "HISS": "under 1e-24", "r²SCAN": "under 1e-24"}, "in_HSE06": {"coupling_eV_per_u½Å": 0.0004, "coupling_taken_at": "Be_Al–v_Al(0)", "Sommerfeld_factor_at_300_K": 1.0}}, "hole_capture": {"reaction": "Be_Al–v_Al(-1) + h⁺ → Be_Al–v_Al(0)", "centre": "attractive", "energy_released_eV": {"HSE06": 1.53, "DD-r²SCAN": 2.13, "HISS": 2.12, "r²SCAN": 0.9}, "barrier_rests_on_an_extended_curve_in": "DD-r²SCAN", "barrier_on_the_curves_eV": {"HSE06": 0.25, "DD-r²SCAN": 0.55, "HISS": 0.45, "r²SCAN": 0.11}, "Marcus's_barrier_eV": {"HSE06": 0.34, "DD-r²SCAN": 0.66, "HISS": 0.51, "r²SCAN": 0.11}, "emitted_light_eV": {"HSE06": 0.84, "DD-r²SCAN": 1.32, "HISS": 1.23, "r²SCAN": 0.44}, "its_width_at_0_K_eV": {"HSE06": 0.53, "DD-r²SCAN": 0.57, "HISS": 0.59}, "absorbed_light_that_frees_the_carrier_eV": {"HSE06": 2.07, "DD-r²SCAN": 2.79, "HISS": 2.88, "r²SCAN": 1.35}, "doubts_on_the_cross_section": "The coupling was taken at a minimum beyond the stretch over which the curves follow one orbital, so it may be another orbital's. An attractive centre often captures much faster through its hydrogen-like states.", "direct_multiphonon_cross_section_at_300_K_cm²": {"HSE06": 1e-15, "DD-r²SCAN": 1.1e-17, "HISS": 4.8e-17, "r²SCAN": 9.8e-15}, "its_range_among_the_hybrids_in_decades": 2.0, "in_HSE06": {"coupling_eV_per_u½Å": 0.033, "coupling_taken_at": "Be_Al–v_Al(0)", "Sommerfeld_factor_at_300_K": 16.0, "coefficient_at_300_K_cm³_per_s": 9.4e-09, "cross_section_cm²": {"150 K": 1.2e-15, "450 K": 1.2e-15}, "its_activation_energy_near_300_K_eV": 0.01}}, "agreement_between_methods": {"the_level_lies": {"in the gap's lower half": "HSE06, DD-r²SCAN, HISS and r²SCAN"}, "the_lower_barrier_on_the_curves_is": {"the hole's": "HSE06, DD-r²SCAN, HISS and r²SCAN"}, "the_electron's_capture_is": {"inverted": "HSE06, DD-r²SCAN, HISS and r²SCAN"}, "the_hole's_capture_is": {"inverted": "HSE06, DD-r²SCAN, HISS and r²SCAN"}, "range_of_λ_among_the_hybrids_as_percent_of_its_mean": 29}, "atoms_in_HSE06": {"orbital_that_takes_the_carrier": "By Löwdin's projections at x = 0.5 and one k-point, which can make like atoms differ, it has 78% on N7 (mostly p), and 2% on the half of the atoms that is furthest from the defect.", "bonds_and_near_distances_that_change_most_Å_from_0_to_-1": ["N6–N7 3.469 → 3.322", "N5–N7 3.520 → 3.398", "N1–N7 3.638 → 3.543", "Al1–N7 1.902 → 1.836", "Al3–N7 1.880 → 1.816", "Al2–N7 1.882 → 1.820", "Al1–N9 1.882 → 1.917", "Al1–N8 1.880 → 1.915", "Al2–N10 1.880 → 1.913"], "shortest_distances_between_a_vacancy's_neighbours_Å": ["N–N 3.47 → 3.32 (3.07 in the perfect crystal)", "N–N 3.52 → 3.40 (3.11 in the perfect crystal)", "N–N 3.47 → 3.45 (3.07 in the perfect crystal)", "N–N 3.46 → 3.48 (3.07 in the perfect crystal)", "N–N 3.52 → 3.54 (3.11 in the perfect crystal)", "N–N 3.64 → 3.54 (3.11 in the perfect crystal)"], "columns": "atom | place at x = 0, in Å from the defect's middle | move to x = 1, in Å | moments at x = 0 and 1, in μB | Bader charges likewise", "nearest_atoms": ["Be1 | -0.78 -1.38 0.03 | 0.00 0.00 0.00 | -0.02 -0.02 | 1.72 1.72", "N1 | -0.98 0.24 -0.64 | -0.02 -0.01 -0.01 | -0.72 -0.73 | -1.73 -1.74", "N2 | -0.78 -1.33 1.83 | 0.00 0.00 0.00 | 0.00 0.00 | -2.47 -2.48", "N3 | 0.72 -2.20 -0.59 | 0.00 0.00 0.00 | 0.00 0.00 | -2.47 -2.47", "N4 | -2.29 -2.19 -0.59 | -0.01 0.00 -0.01 | -0.05 -0.05 | -2.43 -2.44", "N5 | 2.54 0.36 -0.69 | 0.00 0.00 0.01 | 0.73 0.70 | -1.74 -1.78", "N6 | 0.78 1.38 2.12 | 0.00 -0.01 -0.01 | 0.71 0.66 | -1.76 -1.82", "N7 | 0.78 3.42 -0.69 | 0.00 -0.14 0.08 | -0.73 0.15 | -1.74 -2.29", "Al1 | 0.78 3.17 -2.58 | 0.00 -0.02 0.13 | -0.03 0.01 | 2.48 2.48", "Al2 | -0.83 4.09 0.00 | 0.08 -0.04 -0.03 | -0.03 0.01 | 2.48 2.48", "Al3 | 2.39 4.10 0.00 | -0.07 -0.04 -0.03 | -0.03 0.00 | 2.48 2.48", "N8 | -0.78 4.07 -3.12 | 0.01 -0.01 0.01 | -0.01 0.00 | -2.48 -2.48", "N9 | 2.34 4.07 -3.12 | -0.01 -0.01 0.01 | -0.01 0.00 | -2.48 -2.48", "N10 | -0.78 5.87 -0.62 | -0.01 0.01 0.01 | -0.04 0.01 | -2.46 -2.48"]}, "curves_in_HSE06": {"columns": "x | Q in u½Å | the cell's energy in eV above its own minimum, of Be_Al–v_Al(0) | of Be_Al–v_Al(-1). Brackets mark a point that the curve leaves out, as one charge's electrons are changing their state there or before it, and a dash one that wasn't obtained.", "points": ["-2.34 | -2.90 | 2.587 | (3.678)", "-1.70 | -2.10 | 1.392 | (2.324)", "-1.10 | -1.37 | 0.596 | (1.366)", "-0.53 | -0.66 | 0.139 | (0.723)", "0.00 | 0.00 | 0.000 | (0.336)", "0.25 | 0.31 | 0.031 | 0.202", "0.50 | 0.62 | 0.125 | 0.096", "0.75 | 0.93 | 0.280 | 0.025", "1.00 | 1.24 | 0.496 | 0.000", "1.59 | 1.98 | 1.237 | 0.162", "2.13 | 2.64 | (1.927) | 0.612", "2.69 | 3.33 | – | 1.405", "3.28 | 4.06 | – | 2.603"]}, "repeats": {"HSE06_in_72_sites_at_one_k_point": {"level_above_valence_band_eV": 1.56, "distance_u½Å": 1.15, "relaxation_energies_eV": [0.69], "barriers_eV": {"electron": "over 2.5", "hole": 0.26}}, "HSE06_in_320_sites_at_one_k_point": {"level_above_valence_band_eV": 1.53, "distance_u½Å": 1.28, "relaxation_energies_eV": [0.69], "barriers_eV": {"electron": "over 2.5", "hole": 0.25}, "cross_sections_at_300_K_cm²": {"electron": "under 1e-24", "hole": 8.7e-16}}}, "host_crystal": {"primitive_cell_Å": ["3.1071 0.0000 0.0000", "-1.5536 2.6908 0.0000", "0.0000 0.0000 4.9789"], "supercell_matrix": [[-4, 0, 0], [1, -2, 2], [2, 5, 0]], "nearest_image_Å": 12.4, "means_over_directions_in_r²SCAN": {"optical_permittivity": 4.24, "static_permittivity": 8.23, "mean_longitudinal_optical_phonon_meV": 113}, "masses_of_one_band_and_valley_in_HSE06": {"electron": {"density_of_states": 0.3, "harmonic_mean": 0.3}, "hole": {"density_of_states": 1.6, "harmonic_mean": 0.64}}}, "notes_on_the_results": {"notes_with_values_in_HSE06_unless_they_name_another_method": ["In the search for starts Be_Al–v_Al(0) had another spin within 0.1 eV, so its spin is undecided.", "In r²SCAN the search's lowest Be_Al–v_Al(0) had a net spin of 2 μB, but that method's values here are at HSE06's spin.", "Be_Al–v_Al(0) has opposed moments, and may be a broken-symmetry stand-in for its true spin state.", "In the search for starts Be_Al–v_Al(-1) had another spin within 0.1 eV, so its spin is undecided.", "In r²SCAN the search's lowest Be_Al–v_Al(-1) had a net spin of 3 μB, but that method's values here are at HSE06's spin.", "Be_Al–v_Al(-1) has opposed moments, and may be a broken-symmetry stand-in for its true spin state.", "In HSE06, DD-r²SCAN and HISS Be_Al–v_Al(-1) changes its electronic state on the way to the conduction band, probably as its remaining hole hops to the carrier's atom. Its curve is extended from before that change."]}, "run_times": ["HSE06 relaxation and search for lower electronic states in our DFT code, 3 runs (159 atoms): 22 to 27 s each on one H200.", "HSE06 in our DFT code: both charges' relaxations, the points of both curves, and the searches for lower electronic states, 3 runs (71 to 319 atoms): 129 to 331 s each on one H200.", "HSE06 relaxation of the perfect supercell, and band edges in the primitive cell, in our DFT code, 3 runs (72 to 320 atoms): 11 to 24 s each on one H200.", "HSE06 electron–phonon couplings with the band edges in our DFT code, 2 runs (159 to 319 atoms): 101 to 291 s each on one H200.", "DD-r²SCAN in our DFT code: both charges' relaxations, the points of both curves, and the searches for lower electronic states (159 atoms): 155 s on one H200.", "DD-r²SCAN relaxation of the perfect supercell, and band edges in the primitive cell, in our DFT code (160 atoms): 17 s on one H200.", "HISS in our DFT code: both charges' relaxations, the points of both curves, and the searches for lower electronic states (159 atoms): 277 s on one H200.", "HISS relaxation of the perfect supercell, and band edges in the primitive cell, in our DFT code (160 atoms): 34 s on one H200.", "r²SCAN in our DFT code: both charges' relaxations, the points of both curves, and the searches for lower electronic states (159 atoms): 458 s on 32 vCPUs (AMD EPYC).", "r²SCAN relaxation of the perfect supercell, and band edges in the primitive cell, in our DFT code (160 atoms): 12 s on one H200.", "two points in the RPA on HSE06's orbitals in our DFT code, in the small cell (71 atoms): 123 s on one H100.", "two points in the RPA on HSE06's orbitals in our DFT code, in the small cell (71 atoms): 130 s on one H200."]}